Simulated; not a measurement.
{"property": "core-level binding energies and their shifts (XPS)", "surface": "hydroxylated monoclinic HfO₂(001), with 7.6 bridging OH per nm²", "species": "SiF4 (silicon tetrafluoride), adsorbed whole. 1 of its F is bonded to 1 Hf of the surface; its Si is bonded to 1 O of the surface. It accepts 1 hydrogen bond.", "structure_from": "r²SCAN+rVV10 in our DFT code relaxed it, after a search with a learned potential. It's the lowest structure found in which the adsorbate stays whole, and its reactions, which may lead lower, weren't searched for. In that functional it lies at -1.53 eV from the clean slab and the free adsorbate.", "series": ["Core levels after adsorption of the compounds SiX4 on hydroxylated monoclinic HfO₂(001), with 7.6 bridging OH per nm², changing the ligands", "Core levels after adsorption of SiF4 on hydroxylated HfO₂, changing its form and face", "Core levels after adsorption of SiF4 on monoclinic HfO₂(001), changing how the surface is ended"], "slab": "The slab was cut from the bulk crystal, with 4 trilayers, of which the lowest is held. Water was split on it, at places that were sought with the learned potential PET-MAD and ranked in r²SCAN+rVV10. Its back has the same ending, which is held too. Here its cell has 16 H, 72 O, 32 Hf, Si and 4 F in all, on 1.06 nm², which makes 0.95 of the added species per nm².", "definition": "A binding energy is the energy that takes one electron out of that atom's core shell, with the other electrons relaxed and the nuclei held, as in the main line of an X-ray photoelectron spectrum (XPS). It counts from the clean face's vacuum level, with the substrate's own lines held where they are on the clean face, as spectra are aligned in practice. A measured spectrum counts from the sample's Fermi level, and so lies several eV lower, so it's the distances between the lines here, the substrate's included, that compare with one. A shift is this line less the other, so that a positive one is a higher binding energy. Its initial-state part is the change in the depth of the shell's Kohn–Sham level without a hole, and its final-state part is the rest, which is negative where the hole is better screened. Satellites, multiplets and vibrations are left out.", "method": "Plane-wave PAW DFT in VASP 6.6.1, in r²SCAN, HSE06 and PBEsol, all on that one structure, with a cutoff of 450 eV, real-space projectors, Gaussian smearing of 0.05 eV, the Γ point, and the Coulomb kernel cut off across the vacuum. The PAW files are H, O, Hf_sv_GW, Si_GW and F. Each energy is the difference of two self-consistent total energies, with and without the hole (ΔSCF). The hole is spherical and has no spin, and the rest of the core is frozen. The runs have no spin. The electron leaves the slab. Our own classical correction turns the thin slab, with a hole in every cell, into a thick solid with one hole. It treats the hole as a charge in a layered dielectric (after Komsa and Pasquarello, Phys. Rev. Lett. 110, 095505, 2013), whose permittivity is the slab's own answer to a field in r²SCAN. With a hole the bands' fillings are held, with few or no empty bands, so VASP's warnings of too few bands and of their order are expected. The energy is minimised until a step gains under 3 meV, or for at most 16 steps (twice, if those still gain over 30), in PBEsol from the ground state's orbitals, and then in each other functional from the last one's. That aims at the state which grows out of the ground state, though where the hole pulls an empty level down, electrons can drift into it. Charges are Bader's, from critic2, and count the hole's own. They're only a rough guide to a shift, since a hole makes its atom's basin swell, and the border between two atoms of one element moves easily. So a species' gain of Bader electrons overstates what the hole draws from the slab, most of all where its atom is bonded to the surface. A bond here is a distance within about 0.4 Å of the sum of two covalent radii.", "scale": "The calculation gives only differences, so each functional is made to match one measured line of each element, which no shift depends on: Si 2p3/2 at 107.1 eV in SiH4 gas (our estimate from the 107.3 eV that Ozaki et al., 2016 give for Si 2p, which we take for the doublet's centre); F 1s at 694.31 eV in HF gas (as given by Beach, 1985); Hf 4f7/2 at 14.2 eV from the Fermi level in hafnium (as given by the X-Ray Data Booklet), with HSE06 made to match r²SCAN on HfCl4 gas instead; O 1s at 539.9 eV in H2O gas (as given by Ozaki et al., 2016). ", "known_errors": "Our lab check was on OH, water and small molecules on oxides, half of them on TiO₂. r²SCAN missed 14 measured shifts between two lines of one element in one sample by 0.30 eV on average, or 11% of their mean size (HSE06 by 0.31 eV and PBEsol by 0.29 eV), and by 1.1 at most, and had the right sign in 14 of the 14 of 0.2 eV or more. It missed 4 distances between lines of unlike elements by 0.34 eV on average, or 0.16% (HSE06 by 0.26 eV and PBEsol by 0.53 eV), and by 0.5 at most. That met our own marks. It had no case like this one, with such a species on this sort of substrate, so these values' errors may be larger. A transition metal's own line in a compound is less sure: r²SCAN missed 6 measured shifts of Ti, Cr, Fe and Co between gases by 0.45 eV on average, or 18% (HSE06 by 0.30 eV). The scale of Hf is set in a metallic crystal, and carries over to other materials less well. On such scales r²SCAN's binding energies of gases were off from measurements by -0.1 to +0.1 eV for Sn, -1.2 to -0.3 eV for Ti, -1.1 to -0.3 eV for Cr, +0.3 to +0.4 eV for Fe and +0.2 to +0.9 eV for Co (at most 0.3%), and no other element was tested. A distance between such a line and another element's has that error too, and shifts between like compounds should be surer. On the molecules by which we chose the PAW files, r²SCAN's shifts differed on average from those of all-electron PySCF, whose whole core relaxes, by 0.18 eV for Si (7%; 6 molecules; 0.11 eV in the final-state part alone), 0.03 eV for F (3%; 8 molecules; 0.01 eV in the final-state part alone), 0.04 eV for Hf (2%; 3 molecules; 0.25 eV in the final-state part alone) and 0.03 eV for O (2%; 8 molecules; 0.05 eV in the final-state part alone). In tests on a few insulators and semiconductors, a line moved by 0.03 eV on average and 0.16 at most with the holes twice as far apart, at the same coverage (21 holes, in PBEsol); by 0.03 eV on average and 0.10 at most with a thicker slab (9 holes, in PBEsol); by 0.01 eV on average and 0.08 at most with a finer k-mesh (15 holes, in PBEsol); by 0.03 eV on average and 0.13 at most with a cutoff of 600 eV and exact projectors (9 holes, in r²SCAN). Between our thin slabs of one compound, the distance of the substrate's own lines from each other varies by up to about 0.4 eV (0.7 in SrTiO₃). No shift of a surface species from a free molecule was checked against measurements, and such a one also has the error of the face's vacuum level. The lines are for this coverage, and include the field of the species in the other cells. In three PBEsol tests outside metals, a quarter of the coverage moved a line by 0.14 to 0.37 eV, or 14 to 27% of the species' change to the vacuum level. A line also depends on its structure: bonds 0.02 Å shorter moved one molecule's Hf 4f by 0.22 eV.", "substrate": {"about": "Its own lines are of a hole on one atom near the clean slab's middle, which is only 5 Å under its outermost atoms, moved by their initial-state shifts to the mean of that element's atoms there.", "binding_energy_eV": {"Hf 4f7/2": {"r²SCAN": 21.39, "HSE06": 21.39, "PBEsol": 21.0}, "O 1s": {"r²SCAN": 535.3, "HSE06": 535.31, "PBEsol": 535.4}}, "standard_deviation_of_those_atoms'_levels_in_r²SCAN_eV": {"Hf": 0.03, "O": 0.16}, "electronic_permittivity_in_the_slab's_middle_in_r²SCAN": 4.3, "change_of_the_vacuum_level_from_the_clean_face's_in_r²SCAN_eV": 0.8}, "lines": [{"line": "Si 2p3/2", "atom": "Si1", "which_is": "Si in SiF4, bonded to 4 F, and to O of the surface", "atoms_like_it_with_itself": 1, "bond_lengths_ang": {"F": [1.59, 1.59, 1.64, 1.82], "surface O": [1.69]}, "height_over_the_clean_face's_outermost_heavy_atom_ang": 1.4, "binding_energy_eV": {"r²SCAN": 108.75, "HSE06": 108.84, "PBEsol": 108.42}, "shifts": [{"from": "free SiF4's Si bonded to 4 F", "eV": {"r²SCAN": -3.13, "HSE06": -3.13, "PBEsol": -3.17}, "initial-state_part_in_r²SCAN_eV": -1.17, "final-state_part_in_r²SCAN_eV": -1.96}], "in_r²SCAN": {"bader_charge_without_and_with_the_hole_e": [3.27, 3.54], "species'_gain_of_bader_electrons_with_the_hole": 0.29, "correction_for_the_hole's_images_already_included_eV": 3.37}}, {"line": "F 1s", "atom": "F2", "which_is": "F in SiF4, bonded to Si, and to Hf of the surface", "atoms_like_it_with_itself": 1, "bond_lengths_ang": {"Si": [1.82], "surface Hf": [2.16]}, "height_over_the_clean_face's_outermost_heavy_atom_ang": 0.9, "binding_energy_eV": {"r²SCAN": 690.69, "HSE06": 690.63, "PBEsol": 690.64}, "shifts": [{"from": "free SiF4's F bonded to Si", "eV": {"r²SCAN": -3.88, "HSE06": -3.92, "PBEsol": -3.88}, "initial-state_part_in_r²SCAN_eV": -1.56, "final-state_part_in_r²SCAN_eV": -2.32}], "in_r²SCAN": {"bader_charge_without_and_with_the_hole_e": [-0.81, -0.04], "species'_gain_of_bader_electrons_with_the_hole": 0.17, "correction_for_the_hole's_images_already_included_eV": 3.26}}, {"line": "F 1s", "atom": "F3", "which_is": "F in SiF4, bonded to Si", "atoms_like_it_with_itself": 1, "bond_lengths_ang": {"Si": [1.64]}, "height_over_the_clean_face's_outermost_heavy_atom_ang": 1.7, "binding_energy_eV": {"r²SCAN": 690.68, "HSE06": 690.64, "PBEsol": 690.62}, "shifts": [{"from": "free SiF4's F bonded to Si", "eV": {"r²SCAN": -3.89, "HSE06": -3.91, "PBEsol": -3.91}, "initial-state_part_in_r²SCAN_eV": -2.23, "final-state_part_in_r²SCAN_eV": -1.66}], "in_r²SCAN": {"bader_charge_without_and_with_the_hole_e": [-0.85, -0.02], "species'_gain_of_bader_electrons_with_the_hole": 0.11, "correction_for_the_hole's_images_already_included_eV": 3.44}}, {"line": "F 1s", "atom": "F4", "which_is": "F in SiF4, bonded to Si", "atoms_like_it_with_itself": 2, "bond_lengths_ang": {"Si": [1.59]}, "height_over_the_clean_face's_outermost_heavy_atom_ang": 2.3, "binding_energy_eV": {"r²SCAN": 691.26, "HSE06": 691.24, "PBEsol": 691.21}, "shifts": [{"from": "free SiF4's F bonded to Si", "eV": {"r²SCAN": -3.31, "HSE06": -3.32, "PBEsol": -3.32}, "initial-state_part_in_r²SCAN_eV": -1.84, "final-state_part_in_r²SCAN_eV": -1.47}], "in_r²SCAN": {"bader_charge_without_and_with_the_hole_e": [-0.83, 0.0], "species'_gain_of_bader_electrons_with_the_hole": 0.13, "range_of_the_like_atoms'_initial-state_shifts_from_this_one_eV": [0.0, 0.31], "correction_for_the_hole's_images_already_included_eV": 3.54}}, {"line": "Hf 4f7/2", "atom": "Hf5", "which_is": "surface Hf bonded to 6 O, and to F of the species", "atoms_like_it_with_itself": 1, "bond_lengths_ang": {"O": [2.04, 2.08, 2.1, 2.12, 2.12, 2.23], "species F": [2.16]}, "height_over_the_clean_face's_outermost_heavy_atom_ang": -1.2, "binding_energy_eV": {"r²SCAN": 21.76, "HSE06": 21.78, "PBEsol": 21.35}, "shifts": [{"from": "the substrate's own line", "eV": {"r²SCAN": 0.37, "HSE06": 0.39, "PBEsol": 0.35}, "initial-state_part_in_r²SCAN_eV": 0.1, "final-state_part_in_r²SCAN_eV": 0.27}], "in_r²SCAN": {"bader_charge_without_and_with_the_hole_e": [2.68, 2.84], "correction_for_the_hole's_images_already_included_eV": 2.95}}, {"line": "O 1s", "atom": "O6", "which_is": "surface O bonded to 2 Hf, and to Si of the species", "atoms_like_it_with_itself": 1, "bond_lengths_ang": {"Hf": [2.12, 2.14], "species Si": [1.69]}, "hydrogen_bonds": ["accepted from O, 1.89 Å from the H"], "height_over_the_clean_face's_outermost_heavy_atom_ang": -0.2, "binding_energy_eV": {"r²SCAN": 536.44, "HSE06": 536.49, "PBEsol": 536.5}, "shifts": [{"from": "the substrate's own line", "eV": {"r²SCAN": 1.14, "HSE06": 1.18, "PBEsol": 1.09}, "initial-state_part_in_r²SCAN_eV": 0.38, "final-state_part_in_r²SCAN_eV": 0.76}], "in_r²SCAN": {"bader_charge_without_and_with_the_hole_e": [-1.45, -0.86], "correction_for_the_hole's_images_already_included_eV": 3.09}}], "agreement_of_the_functionals": {"shifts_whose_sign_they_agree_on": 6, "shifts_whose_sign_they_disagree_on": 0, "their_mean_span": "0.04 eV, or 2% of the shifts' mean size"}, "clean_face's_top_atoms'_binding_energies_in_r²SCAN_eV": ["O bonded to H and 2 Hf, 0.0 Å deep: 536.45", "Hf bonded to 6 O, 1.2 Å deep: 21.38", "Hf bonded to 7 O, 1.5 Å deep: 21.54", "O bonded to 2 Hf, 0.3 Å deep: 534.67", "O bonded to 3 Hf, 1.7 Å deep: 535.20", "O bonded to 4 Hf, 2.8 Å deep: 535.68", "O bonded to H and 2 Hf, 0.7 Å deep: 536.60"], "structure": {"about": "In Å, with z along the outward normal. The atoms with lines are numbered, and the rest of the species and the slab's nearest atoms follow.", "cell_ang": [[10.179, 0.0, 0.0], [0.0, 10.368, 0.0], [0.0, 0.0, 24.0]], "atoms": ["Si1 0.00 0.00 0.00", "F2 1.60 -0.69 -0.52", "F3 -1.42 0.78 0.25", "F4 0.85 1.05 0.85", "Hf5 1.23 -1.23 -2.59", "O6 -0.35 -0.18 -1.64", "F -0.33 -1.34 0.80", "H -1.54 -1.64 -1.71", "O 2.39 0.34 -3.18", "O 0.63 -2.66 -3.98", "O 3.05 -2.21 -2.25", "O 0.33 -2.84 -1.53", "Hf -0.98 1.39 -2.94", "H 0.27 -2.92 -0.57", "O 0.10 -0.15 -4.18", "H 0.06 2.55 -0.62", "H 3.58 -1.69 -1.62", "O 0.34 2.35 -1.52", "O -2.16 -2.27 -2.12", "O -2.69 0.32 -3.17", "H 5.92 1.81 -0.88", "O -2.11 3.01 -2.14", "Hf 1.69 0.96 -5.14", "Hf -0.91 -3.88 -2.91", "Hf -0.52 -1.66 -5.59", "O 4.89 -0.12 -1.71"]}, "run_times": ["the ground state of a slab in VASP, in PBEsol and then r²SCAN and then HSE06, with its answer to a field (125 atoms): 2,009 s on 16 vCPUs (AMD EPYC).", "a core hole of a slab in VASP, in PBEsol and then r²SCAN and then HSE06, 6 runs (125 atoms): 1,213 to 1,645 s each on 16 vCPUs (AMD EPYC)."]}